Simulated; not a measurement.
{"formula": "Sc8Ru2Sn", "space_group": "Imm2", "property": "optical response and colour of a metal", "method": {"name": "r²SCAN", "program": "dft", "known_error": "In our tests on 21 metals, its reflectance near 633 nm missed the measured one by 4 percentage points in the median, but by 19 to 28 in copper, TiN and AuAl₂, and in an earlier test by 38 in VN."}, "notes": ["The spectrum is that of independent particles, without local fields or spin–orbit coupling. The free electrons' damping isn't calculated, but taken as 0.1 eV. The transitions between bands are smeared by 0.1 eV, and their lifetimes, which would smooth peaks and dips, are left out.", "A reflectance is a flat surface's at normal incidence, and the colour is that of its mirror reflection in daylight. They and ε are means over polarisations. The film is free-standing and has that mean ε, and the sunlight is AM1.5G. The sphere is far smaller than the wavelength, and a value for a range is a mean over photon energy.", "The lowest plasmon is taken as the first energy at which ε₁ rises through zero with an ε₂ under 2, or under 5 if that zero is sharp. The strongest peak of energy loss can lie far higher. Over 8 eV ε₁ often grazes zero, so the plasmon can be many eV wide, and another zero could have counted. Its energy hasn't been tested against measurement."], "values": {"unscreened_plasma_energy_of_free_electrons_eV": 1.53, "least_unscreened_plasma_energy_over_polarisations_eV": 1.18, "polarisation_of_plasmon_and_onset": "along c", "lowest_plasmon_eV": 13.16, "interband_onset_eV": null, "reflectance_percent": {"450 nm": 50, "550 nm": 49, "633 nm": 49, "650 nm": 49}, "permittivity_at_633_nm": {"ε1": 6.0, "ε2": 19}, "interband_ε2": {"0.5 eV": 52, "0.75 eV": 37, "1 eV": 25, "1.25 eV": 23, "1.5 eV": 20, "2 eV": 19, "3 eV": 16, "5 eV": 6.9}, "colour_CIELAB": {"L*": 75, "a*": 0, "b*": -2, "C*": 2}, "sunlight_absorbed_by_an_opaque_piece_percent": 48, "daylight_through_a_10_nm_film_percent": 24, "width_of_hyperbolic_range_eV": 0.0, "absorption_of_a_small_sphere_in_water_um2_per_um3": {"400 to 700 nm": 13, "700 to 1350 nm": 5.2}, "mean_interband_ε2_from_800_to_2500_nm": 30}, "structure": {"cell": {"a": 4.899, "b": 14.77, "c": 6.496}, "sites": [["Sc", "2a", 0, 0, 0], ["Sc", "2b", 0, 0.5, 0.2385], ["Sc", "4d", 0, 0.1736, 0.6549], ["Sc", "4d", 0, 0.2102, 0.114], ["Sc", "4d", 0, 0.3864, 0.7922], ["Ru", "4d", 0, 0.3302, 0.4165], ["Sn", "2a", 0, 0, 0.4427]], "relaxed_in": "r²SCAN", "starting_structure": "a calculated one from the Alexandria database"}, "ground_state": {"method": "r²SCAN", "program": "dft", "energy_above_hull_meV_per_atom": 64, "magnetic_order": "none"}, "notes_on_the_results": {"notes": ["The free electrons' plasma energy is 1.53 eV (1.6 along a, 1.2 along b and 1.8 along c). The plasmon is given for light polarised along c, where the crystal conducts best. That polarisation's ε₁ first rises through zero at 0.13 eV, but with an ε₂ of 169 that is too damped to count as a plasmon. The lowest zero that is sharp, or has little loss, is the plasmon at 13.16 eV.", "For light polarised along c, the ε₂ of the transitions between bands is already over 1 at 0.3 eV, the lowest energy that is looked at, so no onset is given. A clear window, in which it stays under 1 just above the plasmon, is looked for only where the plasmon lies under 5 eV.", "At 633 nm, depending on the polarisation, it reflects 47% along a, 53% along b and 46% along c, a contrast of 7 points.", "The absorption of a small sphere of it in water has no strong, clear peak between 0.5 and 5 eV, but rises to 77 μm² per μm³ by 5 eV. The sphere's plasmon needs ε₁ near −3.5 and a small ε₂.", "From 3.20 eV to 3.41 eV, ε₁ is negative for one polarisation and positive for another, and that is the widest of several such stretches. But to count as hyperbolic it has to be larger in size than ε₂ in both, and no such range is 0.05 eV wide. Within that stretch it comes nearest at 3.32 eV, where ε is 1.1 + 14i along a, −1.6 + 14i along b and −1.3 + 16i along c."]}, "run_times": {"this_property": ["r²SCAN single point with independent-particle optics (11 atoms, 243 k-points, 185 bands, k·p interpolation between the k-points): 2.9 min on 4 vCPUs (AMD EPYC)."]}}